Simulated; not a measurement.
{"material": "amorphous Ti₀.₉Zn₀.₁O₁.₃₈N₀.₃₅ on GaN", "family": "amorphous insulators on GaN and silicon carbide", "design": {"channel": "GaN", "host": "Ti", "guest": "Zn", "share": 0.1, "nitrogen": 0.2}, "what": "one periodic stack of amorphous Ti₀.₉Zn₀.₁O₁.₃₈N₀.₃₅ and GaN(0001), with two interfaces", "formula": "Ga120Ti38Zn4H18N136O65", "method": "Quenched from the melt with the learned potential PET-MAD, and partly relaxed in r²SCAN with the channel's inner planes held. The barriers use this stack's line-up, HSE06 edges for the channel, and dielectric-dependent PBE0 edges for the vibrating glass. The channel is two mirrored halves, whose backs are capped with hydrogen and face each other across a gap.", "check_against_measurements": {"summary": "Barriers for holes were compared with 18 photoemission values from three groups, mostly of simple oxides on GaN. A change of insulator within one group's values was 0.63 eV off, against 1.03 eV for predicting no change, but among the metal oxides alone it was hardly better than predicting no change. Barriers for electrons failed the same check (1.6 eV off, no better than no change), and oxynitrides, the interface's own dipole and the other properties are unchecked.", "properties": {"barrier for holes": {"bar": "missed, with an error in a change of 0.63 eV, where 0.5 was allowed and predicting no change gives 1.03", "least_change_taken_as_resolved": "0.65 eV"}}, "failed": {"barrier for electrons": "an error in a change of 1.63 eV, against a bar of 0.50 and 1.60 for predicting no change"}}, "known_limit": "Against 12 measured cases on GaN and SiC, ten of this method's conduction edges were within about 0.8 eV, as often high as low. MgO's was about 3 eV too low, and that of an oxide of Al and Ti 1.5 eV too high. So a change in the barrier for electrons between insulators was no better than predicting none.", "caveats": ["By our own rule, a cell is partly crystallised if its cations' strongest Bragg peak is over half a perfect crystal's. Glassy ones have 0.15 to 0.4 of it, and some lie between.", "The hybrid's gaps of these glasses can miss those of real films by about 2 eV either way. Silica's is 9.9 eV against a measured 8.9 (Afanas'ev and Stesmans, 2000), and MgO's barriers on GaN are 2.3 eV for holes and 0.1 for electrons, against a measured 1.2 and 2.8 (Supardan and colleagues, 2019)."], "against_photoemission": "This very pair wasn't compared. In the check's TiO₂ on GaN, the insulator's conduction edge over the channel's valence edge is 0.53 eV above one group's measured value, and the barrier for holes is 0.34 eV above one group's measured value. Nitrogen moves the valence edge, and this design may miss by another amount.", "quench_ps": 15.0, "partly_crystallised": false, "strongest_bragg_peak_of_the_cations": 0.334, "barriers_ev": {"electrons": 0.124, "holes": 0.137}, "r2scan_gap_at_one_k_point_ev": 2.212, "largest_force_left_ev_angstrom": 0.044, "structure_from_learned_potential": {"lattice_angstrom": [[9.567, 5.524, 0.0], [-9.567, 5.524, 0.0], [0.0, 0.0, 45.794]], "sites_fractional": [["Ga", 0.9963, 0.494, 0.6127], ["Ga", 0.1644, 0.8283, 0.6121], ["Ga", 0.9931, 0.9944, 0.6142], ["Ga", 0.159, 0.3253, 0.6125], ["Ga", 0.3284, 0.6593, 0.6134], ["Ga", 0.3264, 0.163, 0.6125], ["Ga", 0.4992, 0.4975, 0.6107], ["Ga", 0.6605, 0.8289, 0.612], ["Ga", 0.4937, 0.9918, 0.6117], ["Ga", 0.6636, 0.3308, 0.6122], ["Ga", 0.8279, 0.6628, 0.6125], ["Ga", 0.8269, 0.1599, 0.6132], ["N", 0.1617, 0.6605, 0.5986], ["N", 0.33, 0.9984, 0.5987], ["N", 0.1587, 0.1601, 0.5984], ["N", 0.3283, 0.4927, 0.5991], ["N", 0.4927, 0.8247, 0.5978], ["N", 0.4964, 0.328, 0.5984], ["N", 0.6633, 0.664, 0.5977], ["N", 0.8291, 0.9961, 0.5982], ["N", 0.6609, 0.1623, 0.5992], ["N", 0.832, 0.498, 0.5989], ["N", 0.9967, 0.829, 0.5995], ["N", 0.9941, 0.3269, 0.5986], ["Ga", 0.1662, 0.6658, 0.5561], ["Ga", 0.3332, 0.0002, 0.556], ["Ga", 0.1653, 0.1657, 0.5561], ["Ga", 0.3324, 0.4993, 0.5561], ["Ga", 0.4992, 0.8319, 0.5557], ["Ga", 0.4995, 0.3322, 0.5558], ["Ga", 0.6666, 0.6669, 0.5555], ["Ga", 0.8334, 0.9999, 0.5561], ["Ga", 0.6663, 0.1661, 0.5562], ["Ga", 0.8337, 0.5002, 0.5561], ["Ga", 0.9997, 0.8333, 0.5565], ["Ga", 0.9992, 0.3324, 0.5561], ["N", 0.0, 0.5, 0.542], ["N", 0.1667, 0.8333, 0.542], ["N", 0.0, 0.0, 0.542], ["N", 0.1667, 0.3333, 0.542], ["N", 0.3333, 0.6667, 0.542], ["N", 0.3333, 0.1667, 0.542], ["N", 0.5, 0.5, 0.542], ["N", 0.6667, 0.8333, 0.542], ["N", 0.5, 0.0, 0.542], ["N", 0.6667, 0.3333, 0.542], ["N", 0.8333, 0.6667, 0.542], ["N", 0.8333, 0.1667, 0.542], ["Ga", 0.0, 0.5, 0.4993], ["Ga", 0.1667, 0.8333, 0.4993], ["Ga", 0.0, 0.0, 0.4993], ["Ga", 0.1667, 0.3333, 0.4993], ["Ga", 0.3333, 0.6667, 0.4993], ["Ga", 0.3333, 0.1667, 0.4993], ["Ga", 0.5, 0.5, 0.4993], ["Ga", 0.6667, 0.8333, 0.4993], ["Ga", 0.5, 0.0, 0.4993], ["Ga", 0.6667, 0.3333, 0.4993], ["Ga", 0.8333, 0.6667, 0.4993], ["Ga", 0.8333, 0.1667, 0.4993], ["N", 0.1667, 0.6667, 0.4853], ["N", 0.3333, 1.0, 0.4853], ["N", 0.1667, 0.1667, 0.4853], ["N", 0.3333, 0.5, 0.4853], ["N", 0.5, 0.8333, 0.4853], ["N", 0.5, 0.3333, 0.4853], ["N", 0.6667, 0.6667, 0.4853], ["N", 0.8333, 1.0, 0.4853], ["N", 0.6667, 0.1667, 0.4853], ["N", 0.8333, 0.5, 0.4853], ["N", 0.0, 0.8333, 0.4853], ["N", 1.0, 0.3333, 0.4853], ["Ga", 0.1667, 0.6667, 0.4426], ["Ga", 0.3333, 1.0, 0.4426], ["Ga", 0.1667, 0.1667, 0.4426], ["Ga", 0.3333, 0.5, 0.4426], ["Ga", 0.5, 0.8333, 0.4426], ["Ga", 0.5, 0.3333, 0.4426], ["Ga", 0.6667, 0.6667, 0.4426], ["Ga", 0.8333, 1.0, 0.4426], ["Ga", 0.6667, 0.1667, 0.4426], ["Ga", 0.8333, 0.5, 0.4426], ["Ga", 0.0, 0.8333, 0.4426], ["Ga", 1.0, 0.3333, 0.4426], ["N", 0.0, 0.5, 0.4286], ["N", 0.1667, 0.8333, 0.4286], ["N", 0.0, 0.0, 0.4286], ["N", 0.1667, 0.3333, 0.4286], ["N", 0.3333, 0.6667, 0.4286], ["N", 0.3333, 0.1667, 0.4286], ["N", 0.5, 0.5, 0.4286], ["N", 0.6667, 0.8333, 0.4286], ["N", 0.5, 0.0, 0.4286], ["N", 0.6667, 0.3333, 0.4286], ["N", 0.8333, 0.6667, 0.4286], ["N", 0.8333, 0.1667, 0.4286], ["Ga", 0.0, 0.5, 0.3858], ["Ga", 0.1667, 0.8333, 0.3858], ["Ga", 0.0, 0.0, 0.3858], ["Ga", 0.1667, 0.3333, 0.3858], ["Ga", 0.3333, 0.6667, 0.3858], ["Ga", 0.3333, 0.1667, 0.3858], ["Ga", 0.5, 0.5, 0.3858], ["Ga", 0.6667, 0.8333, 0.3858], ["Ga", 0.5, 0.0, 0.3858], ["Ga", 0.6667, 0.3333, 0.3858], ["Ga", 0.8333, 0.6667, 0.3858], ["Ga", 0.8333, 0.1667, 0.3858], ["N", 0.1667, 0.6667, 0.3719], ["N", 0.3333, 1.0, 0.3719], ["N", 0.1667, 0.1667, 0.3719], ["N", 0.3333, 0.5, 0.3719], ["N", 0.5, 0.8333, 0.3719], ["N", 0.5, 0.3333, 0.3719], ["N", 0.6667, 0.6667, 0.3719], ["N", 0.8333, 1.0, 0.3719], ["N", 0.6667, 0.1667, 0.3719], ["N", 0.8333, 0.5, 0.3719], ["N", 0.0, 0.8333, 0.3719], ["N", 1.0, 0.3333, 0.3719], ["H", 0.3333, 1.0, 0.3496], ["H", 0.1667, 0.1667, 0.3496], ["H", 0.3333, 0.5, 0.3496], ["H", 0.5, 0.8333, 0.3496], ["H", 0.6667, 0.6667, 0.3496], ["H", 0.6667, 0.1667, 0.3496], ["H", 0.8333, 0.5, 0.3496], ["H", 0.0, 0.8333, 0.3496], ["H", 1.0, 0.3333, 0.3496], ["Ga", 0.0006, 0.5053, 0.0015], ["Ga", 0.1645, 0.8354, 0.0001], ["Ga", 0.0029, 0.002, 0.0004], ["Ga", 0.1652, 0.3363, 0.0016], ["Ga", 0.3342, 0.6741, 0.0002], ["Ga", 0.3331, 0.1714, 0.0019], ["Ga", 0.5017, 0.5059, 0.0005], ["Ga", 0.664, 0.8357, 0.9985], ["Ga", 0.5001, 0.0043, 0.999], ["Ga", 0.6634, 0.3353, 0.0006], ["Ga", 0.8313, 0.6708, 0.0006], ["Ga", 0.8308, 0.1721, 0.9995], ["N", 0.1684, 0.6714, 0.0153], ["N", 0.3333, 0.0033, 0.0139], ["N", 0.1659, 0.1694, 0.0153], ["N", 0.3335, 0.5055, 0.0132], ["N", 0.5015, 0.8391, 0.014], ["N", 0.4991, 0.3385, 0.0148], ["N", 0.6652, 0.6723, 0.0146], ["N", 0.8332, 0.0035, 0.0117], ["N", 0.6641, 0.1693, 0.0146], ["N", 0.8305, 0.5023, 0.0136], ["N", 0.9991, 0.8351, 0.0152], ["N", 0.9976, 0.3359, 0.0141], ["Ga", 0.1674, 0.6678, 0.0571], ["Ga", 0.3335, 0.9999, 0.0565], ["Ga", 0.1665, 0.1665, 0.0573], ["Ga", 0.3338, 0.5012, 0.0565], ["Ga", 0.5006, 0.8343, 0.0564], ["Ga", 0.5002, 0.3341, 0.0571], ["Ga", 0.6667, 0.6678, 0.0568], ["Ga", 0.8331, 0.0001, 0.0557], ["Ga", 0.666, 0.1666, 0.0567], ["Ga", 0.8328, 0.5004, 0.0566], ["Ga", 0.0003, 0.8335, 0.057], ["Ga", 0.9993, 0.3333, 0.0567], ["N", 0.0, 0.5, 0.0707], ["N", 0.1667, 0.8333, 0.0707], ["N", 0.0, 0.0, 0.0707], ["N", 0.1667, 0.3333, 0.0707], ["N", 0.3333, 0.6667, 0.0707], ["N", 0.3333, 0.1667, 0.0707], ["N", 0.5, 0.5, 0.0707], ["N", 0.6667, 0.8333, 0.0707], ["N", 0.5, 0.0, 0.0707], ["N", 0.6667, 0.3333, 0.0707], ["N", 0.8333, 0.6667, 0.0707], ["N", 0.8333, 0.1667, 0.0707], ["Ga", 0.0, 0.5, 0.1134], ["Ga", 0.1667, 0.8333, 0.1134], ["Ga", 0.0, 0.0, 0.1134], ["Ga", 0.1667, 0.3333, 0.1134], ["Ga", 0.3333, 0.6667, 0.1134], ["Ga", 0.3333, 0.1667, 0.1134], ["Ga", 0.5, 0.5, 0.1134], ["Ga", 0.6667, 0.8333, 0.1134], ["Ga", 0.5, 0.0, 0.1134], ["Ga", 0.6667, 0.3333, 0.1134], ["Ga", 0.8333, 0.6667, 0.1134], ["Ga", 0.8333, 0.1667, 0.1134], ["N", 0.1667, 0.6667, 0.1274], ["N", 0.3333, 1.0, 0.1274], ["N", 0.1667, 0.1667, 0.1274], ["N", 0.3333, 0.5, 0.1274], ["N", 0.5, 0.8333, 0.1274], ["N", 0.5, 0.3333, 0.1274], ["N", 0.6667, 0.6667, 0.1274], ["N", 0.8333, 1.0, 0.1274], ["N", 0.6667, 0.1667, 0.1274], ["N", 0.8333, 0.5, 0.1274], ["N", 0.0, 0.8333, 0.1274], ["N", 1.0, 0.3333, 0.1274], ["Ga", 0.1667, 0.6667, 0.1701], ["Ga", 0.3333, 1.0, 0.1701], ["Ga", 0.1667, 0.1667, 0.1701], ["Ga", 0.3333, 0.5, 0.1701], ["Ga", 0.5, 0.8333, 0.1701], ["Ga", 0.5, 0.3333, 0.1701], ["Ga", 0.6667, 0.6667, 0.1701], ["Ga", 0.8333, 1.0, 0.1701], ["Ga", 0.6667, 0.1667, 0.1701], ["Ga", 0.8333, 0.5, 0.1701], ["Ga", 0.0, 0.8333, 0.1701], ["Ga", 1.0, 0.3333, 0.1701], ["N", 0.0, 0.5, 0.1841], ["N", 0.1667, 0.8333, 0.1841], ["N", 0.0, 0.0, 0.1841], ["N", 0.1667, 0.3333, 0.1841], ["N", 0.3333, 0.6667, 0.1841], ["N", 0.3333, 0.1667, 0.1841], ["N", 0.5, 0.5, 0.1841], ["N", 0.6667, 0.8333, 0.1841], ["N", 0.5, 0.0, 0.1841], ["N", 0.6667, 0.3333, 0.1841], ["N", 0.8333, 0.6667, 0.1841], ["N", 0.8333, 0.1667, 0.1841], ["Ga", 0.0, 0.5, 0.2269], ["Ga", 0.1667, 0.8333, 0.2269], ["Ga", 0.0, 0.0, 0.2269], ["Ga", 0.1667, 0.3333, 0.2269], ["Ga", 0.3333, 0.6667, 0.2269], ["Ga", 0.3333, 0.1667, 0.2269], ["Ga", 0.5, 0.5, 0.2269], ["Ga", 0.6667, 0.8333, 0.2269], ["Ga", 0.5, 0.0, 0.2269], ["Ga", 0.6667, 0.3333, 0.2269], ["Ga", 0.8333, 0.6667, 0.2269], ["Ga", 0.8333, 0.1667, 0.2269], ["N", 0.1667, 0.6667, 0.2408], ["N", 0.3333, 1.0, 0.2408], ["N", 0.1667, 0.1667, 0.2408], ["N", 0.3333, 0.5, 0.2408], ["N", 0.5, 0.8333, 0.2408], ["N", 0.5, 0.3333, 0.2408], ["N", 0.6667, 0.6667, 0.2408], ["N", 0.8333, 1.0, 0.2408], ["N", 0.6667, 0.1667, 0.2408], ["N", 0.8333, 0.5, 0.2408], ["N", 0.0, 0.8333, 0.2408], ["N", 1.0, 0.3333, 0.2408], ["H", 0.3333, 1.0, 0.2631], ["H", 0.1667, 0.1667, 0.2631], ["H", 0.3333, 0.5, 0.2631], ["H", 0.5, 0.8333, 0.2631], ["H", 0.6667, 0.6667, 0.2631], ["H", 0.6667, 0.1667, 0.2631], ["H", 0.8333, 0.5, 0.2631], ["H", 0.0, 0.8333, 0.2631], ["H", 1.0, 0.3333, 0.2631], ["O", 0.3335, 0.5165, 0.8681], ["O", 0.1503, 0.3195, 0.6544], ["Ti", 0.8488, 0.7068, 0.8795], ["O", 0.823, 0.78, 0.7594], ["N", 0.8511, 0.8326, 0.9096], ["Ti", 0.3573, 0.3451, 0.6716], ["Ti", 0.0376, 0.5838, 0.8315], ["O", 0.3404, 0.8168, 0.9098], ["O", 0.3026, 0.1775, 0.6523], ["O", 0.1804, 0.3523, 0.8201], ["Ti", 0.6717, 0.6834, 0.9361], ["N", 0.0058, 0.8665, 0.8623], ["O", 0.5758, 0.7893, 0.7477], ["O", 0.0178, 0.7069, 0.91], ["Ti", 0.991, 0.6486, 0.7112], ["Ti", 0.9653, 0.4904, 0.8932], ["Ti", 0.6409, 0.3579, 0.8834], ["Ti", 0.0352, 0.2397, 0.7361], ["O", 0.7972, 0.1897, 0.9603], ["O", 0.9933, 0.3563, 0.7614], ["O", 0.5058, 0.482, 0.6514], ["O", 0.6279, 0.8145, 0.9575], ["O", 0.0296, 0.4262, 0.8603], ["O", 0.328, 0.3046, 0.9148], ["O", 0.727, 0.315, 0.7718], ["O", 0.8058, 0.3452, 0.9088], ["Ti", 0.3183, 0.8036, 0.673], ["N", 0.9753, 0.3097, 0.7009], ["Ti", 0.1737, 0.8713, 0.8804], ["O", 0.0015, 0.8036, 0.7003], ["O", 0.5223, 0.5104, 0.752], ["N", 0.1328, 0.5816, 0.7987], ["Ti", 0.1459, 0.488, 0.6759], ["O", 0.4776, 0.8644, 0.7016], ["Ti", 0.6505, 0.9789, 0.6746], ["N", 0.9827, 0.9849, 0.6561], ["O", 0.0214, 0.1354, 0.9144], ["O", 0.6298, 0.3136, 0.9601], ["O", 0.9918, 0.4601, 0.6535], ["Zn", 0.146, 0.9709, 0.6748], ["O", 0.0898, 0.1523, 0.7075], ["Ti", 0.9602, 0.0122, 0.8854], ["O", 0.8214, 0.4909, 0.6985], ["Ti", 0.4738, 0.1554, 0.7106], ["Ti", 0.6564, 0.6868, 0.7402], ["Ti", 0.4958, 0.3494, 0.9364], ["N", 0.485, 0.3381, 0.6993], ["O", 0.1623, 0.1883, 0.8673], ["N", 0.158, 0.8347, 0.9586], ["O", 0.4996, 0.0549, 0.743], ["Ti", 0.326, 0.1808, 0.8792], ["O", 0.6358, 0.0331, 0.9083], ["O", 0.8622, 0.444, 0.8146], ["Zn", 0.1734, 0.4369, 0.7849], ["Ti", 0.1652, 0.3593, 0.8564], ["O", 0.6832, 0.6654, 0.8599], ["O", 0.4781, 0.9225, 0.7867], ["O", 0.7211, 0.8749, 0.8031], ["O", 0.0419, 0.0071, 0.9603], ["Ti", 0.1648, 0.6754, 0.9419], ["O", 0.1527, 0.644, 0.6977], ["N", 0.5178, 0.2247, 0.9084], ["O", 0.5016, 0.1907, 0.8057], ["O", 0.0415, 0.7436, 0.8139], ["Ti", 0.38, 0.3672, 0.734], ["Ti", 0.4632, 0.8654, 0.7426], ["Ti", 0.6067, 0.94, 0.8121], ["Ti", 0.5266, 0.5595, 0.8811], ["O", 0.8035, 0.9785, 0.697], ["N", 0.502, 0.008, 0.9565], ["N", 0.9873, 0.6273, 0.7534], ["O", 0.1928, 0.8383, 0.6521], ["O", 0.482, 0.3535, 0.864], ["N", 0.6338, 0.5133, 0.9088], ["Zn", 0.3256, 0.0072, 0.9439], ["Ti", 0.9094, 0.4505, 0.7733], ["O", 0.1321, 0.5415, 0.9109], ["O", 0.5328, 0.6894, 0.9075], ["O", 0.0317, 0.5389, 0.9625], ["O", 0.3375, 0.7075, 0.9596], ["O", 0.3851, 0.1998, 0.7481], ["O", 0.915, 0.0837, 0.7569], ["Ti", 0.8762, 0.9388, 0.7805], ["O", 0.2158, 0.3354, 0.7547], ["N", 0.2739, 0.0188, 0.8534], ["O", 0.2351, 0.9451, 0.7868], ["O", 0.693, 0.6664, 0.7021], ["Ti", 0.1231, 0.9339, 0.8237], ["N", 0.8264, 0.7053, 0.9604], ["Ti", 0.1451, 0.7352, 0.7767], ["O", 0.794, 0.6583, 0.6529], ["Ti", 0.1677, 0.1881, 0.9402], ["O", 0.5296, 0.5127, 0.96], ["O", 0.4851, 0.9509, 0.6514], ["O", 0.3255, 0.0148, 0.6961], ["Ti", 0.4095, 0.0843, 0.7749], ["O", 0.6735, 0.2374, 0.8567], ["O", 0.8575, 0.5401, 0.8684], ["Ti", 0.6853, 0.0765, 0.8698], ["Ti", 0.6719, 0.1905, 0.937], ["O", 0.2151, 0.019, 0.9086], ["O", 0.8439, 0.0602, 0.8676], ["O", 0.1586, 0.3113, 0.962], ["Ti", 0.6909, 0.2657, 0.8114], ["O", 0.3369, 0.186, 0.9609], ["N", 0.2938, 0.6402, 0.6545], ["O", 0.6478, 0.173, 0.6954], ["O", 0.7319, 0.1266, 0.8138], ["Ti", 0.8218, 0.3034, 0.6794], ["Ti", 0.984, 0.8266, 0.9405], ["Ti", 0.4941, 0.8598, 0.9346], ["O", 0.025, 0.0001, 0.8057], ["Ti", 0.6757, 0.4947, 0.6761], ["O", 0.2825, 0.7583, 0.7499], ["Ti", 0.8074, 0.8316, 0.6745], ["Ti", 0.981, 0.1449, 0.6765], ["N", 0.6704, 0.8431, 0.653], ["Zn", 0.2945, 0.6583, 0.8833], ["O", 0.5549, 0.9229, 0.8512], ["O", 0.3065, 0.4289, 0.7017], ["O", 0.6879, 0.3651, 0.6525], ["O", 0.1634, 0.7074, 0.8613], ["N", 0.8121, 0.1534, 0.655]]}, "structure_after_r2scan": {"lattice_angstrom": [[9.567, 5.524, 0.0], [-9.567, 5.524, 0.0], [0.0, 0.0, 45.794]], "sites_fractional": [["Ga", 0.0014, 0.4976, 0.6126], ["Ga", 0.1699, 0.8323, 0.6123], ["Ga", 0.9984, 0.9984, 0.6139], ["Ga", 0.1648, 0.3296, 0.6124], ["Ga", 0.334, 0.6641, 0.6132], ["Ga", 0.3315, 0.1664, 0.6127], ["Ga", 0.5047, 0.5011, 0.6108], ["Ga", 0.6664, 0.8327, 0.6121], ["Ga", 0.4994, 0.996, 0.6115], ["Ga", 0.6695, 0.3351, 0.6124], ["Ga", 0.8334, 0.6667, 0.6124], ["Ga", 0.8332, 0.1638, 0.6129], ["N", 0.1666, 0.6642, 0.5986], ["N", 0.335, 0.0019, 0.5986], ["N", 0.1645, 0.1642, 0.5984], ["N", 0.3338, 0.4968, 0.5991], ["N", 0.4985, 0.8288, 0.5978], ["N", 0.5013, 0.3313, 0.5985], ["N", 0.6682, 0.6673, 0.5977], ["N", 0.834, 0.9993, 0.598], ["N", 0.6664, 0.1665, 0.5992], ["N", 0.837, 0.5017, 0.5987], ["N", 0.0021, 0.8326, 0.5995], ["N", 0.9998, 0.3312, 0.5984], ["Ga", 0.1666, 0.6663, 0.5562], ["Ga", 0.3337, 0.0007, 0.556], ["Ga", 0.1659, 0.1661, 0.5561], ["Ga", 0.333, 0.4997, 0.5562], ["Ga", 0.4998, 0.8323, 0.5557], ["Ga", 0.5001, 0.3325, 0.556], ["Ga", 0.6671, 0.6673, 0.5556], ["Ga", 0.8339, 0.0002, 0.556], ["Ga", 0.6669, 0.1667, 0.5563], ["Ga", 0.8343, 0.5007, 0.5561], ["Ga", 0.0003, 0.8337, 0.5565], ["Ga", 0.9999, 0.3328, 0.556], ["N", 0.0, 0.5, 0.542], ["N", 0.1667, 0.8333, 0.542], ["N", 0.0, 0.0, 0.542], ["N", 0.1667, 0.3333, 0.542], ["N", 0.3333, 0.6667, 0.542], ["N", 0.3333, 0.1667, 0.542], ["N", 0.5, 0.5, 0.542], ["N", 0.6667, 0.8333, 0.542], ["N", 0.5, 0.0, 0.542], ["N", 0.6667, 0.3333, 0.542], ["N", 0.8333, 0.6667, 0.542], ["N", 0.8333, 0.1667, 0.542], ["Ga", 0.0, 0.5, 0.4993], ["Ga", 0.1667, 0.8333, 0.4993], ["Ga", 0.0, 0.0, 0.4993], ["Ga", 0.1667, 0.3333, 0.4993], ["Ga", 0.3333, 0.6667, 0.4993], ["Ga", 0.3333, 0.1667, 0.4993], ["Ga", 0.5, 0.5, 0.4993], ["Ga", 0.6667, 0.8333, 0.4993], ["Ga", 0.5, 0.0, 0.4993], ["Ga", 0.6667, 0.3333, 0.4993], ["Ga", 0.8333, 0.6667, 0.4993], ["Ga", 0.8333, 0.1667, 0.4993], ["N", 0.1667, 0.6667, 0.4853], ["N", 0.3333, 1.0, 0.4853], ["N", 0.1667, 0.1667, 0.4853], ["N", 0.3333, 0.5, 0.4853], ["N", 0.5, 0.8333, 0.4853], ["N", 0.5, 0.3333, 0.4853], ["N", 0.6667, 0.6667, 0.4853], ["N", 0.8333, 1.0, 0.4853], ["N", 0.6667, 0.1667, 0.4853], ["N", 0.8333, 0.5, 0.4853], ["N", 0.0, 0.8333, 0.4853], ["N", 1.0, 0.3333, 0.4853], ["Ga", 0.1667, 0.6667, 0.4426], ["Ga", 0.3333, 1.0, 0.4426], ["Ga", 0.1667, 0.1667, 0.4426], ["Ga", 0.3333, 0.5, 0.4426], ["Ga", 0.5, 0.8333, 0.4426], ["Ga", 0.5, 0.3333, 0.4426], ["Ga", 0.6667, 0.6667, 0.4426], ["Ga", 0.8333, 1.0, 0.4426], ["Ga", 0.6667, 0.1667, 0.4426], ["Ga", 0.8333, 0.5, 0.4426], ["Ga", 0.0, 0.8333, 0.4426], ["Ga", 1.0, 0.3333, 0.4426], ["N", 0.0, 0.5, 0.4286], ["N", 0.1667, 0.8333, 0.4286], ["N", 0.0, 0.0, 0.4286], ["N", 0.1667, 0.3333, 0.4286], ["N", 0.3333, 0.6667, 0.4286], ["N", 0.3333, 0.1667, 0.4286], ["N", 0.5, 0.5, 0.4286], ["N", 0.6667, 0.8333, 0.4286], ["N", 0.5, 0.0, 0.4286], ["N", 0.6667, 0.3333, 0.4286], ["N", 0.8333, 0.6667, 0.4286], ["N", 0.8333, 0.1667, 0.4286], ["Ga", 0.0, 0.5, 0.3858], ["Ga", 0.1667, 0.8333, 0.3858], ["Ga", 0.0, 0.0, 0.3858], ["Ga", 0.1667, 0.3333, 0.3858], ["Ga", 0.3333, 0.6667, 0.3858], ["Ga", 0.3333, 0.1667, 0.3858], ["Ga", 0.5, 0.5, 0.3858], ["Ga", 0.6667, 0.8333, 0.3858], ["Ga", 0.5, 0.0, 0.3858], ["Ga", 0.6667, 0.3333, 0.3858], ["Ga", 0.8333, 0.6667, 0.3858], ["Ga", 0.8333, 0.1667, 0.3858], ["N", 0.1667, 0.6667, 0.3719], ["N", 0.3333, 1.0, 0.3719], ["N", 0.1667, 0.1667, 0.3719], ["N", 0.3333, 0.5, 0.3719], ["N", 0.5, 0.8333, 0.3719], ["N", 0.5, 0.3333, 0.3719], ["N", 0.6667, 0.6667, 0.3719], ["N", 0.8333, 1.0, 0.3719], ["N", 0.6667, 0.1667, 0.3719], ["N", 0.8333, 0.5, 0.3719], ["N", 0.0, 0.8333, 0.3719], ["N", 1.0, 0.3333, 0.3719], ["H", 0.3333, 1.0, 0.3496], ["H", 0.1667, 0.1667, 0.3496], ["H", 0.3333, 0.5, 0.3496], ["H", 0.5, 0.8333, 0.3496], ["H", 0.6667, 0.6667, 0.3496], ["H", 0.6667, 0.1667, 0.3496], ["H", 0.8333, 0.5, 0.3496], ["H", 0.0, 0.8333, 0.3496], ["H", 1.0, 0.3333, 0.3496], ["Ga", 0.0009, 0.5041, 0.0007], ["Ga", 0.1648, 0.8333, 0.0003], ["Ga", 0.0047, 0.0024, 0.0003], ["Ga", 0.1668, 0.3357, 0.0011], ["Ga", 0.3328, 0.6717, 0.9995], ["Ga", 0.3343, 0.1697, 0.0019], ["Ga", 0.5015, 0.5021, 0.0014], ["Ga", 0.6626, 0.8323, 0.9989], ["Ga", 0.5009, 0.0016, 0.9996], ["Ga", 0.665, 0.3322, 0.0001], ["Ga", 0.8327, 0.6707, 0.9996], ["Ga", 0.8319, 0.1688, 0.0003], ["N", 0.1679, 0.6689, 0.0152], ["N", 0.3341, 0.0018, 0.014], ["N", 0.1676, 0.1695, 0.0151], ["N", 0.3345, 0.5046, 0.0132], ["N", 0.5001, 0.8357, 0.0141], ["N", 0.5012, 0.3359, 0.0148], ["N", 0.666, 0.6697, 0.0145], ["N", 0.8335, 0.0, 0.0121], ["N", 0.6654, 0.1674, 0.0148], ["N", 0.8311, 0.5014, 0.0131], ["N", 0.9995, 0.8348, 0.0149], ["N", 0.9992, 0.3351, 0.0138], ["Ga", 0.1673, 0.6673, 0.057], ["Ga", 0.3336, 0.9997, 0.0566], ["Ga", 0.1666, 0.1667, 0.0572], ["Ga", 0.3337, 0.5013, 0.0564], ["Ga", 0.5, 0.8337, 0.0565], ["Ga", 0.5005, 0.3337, 0.0571], ["Ga", 0.6671, 0.6676, 0.0567], ["Ga", 0.8331, 0.9995, 0.0559], ["Ga", 0.6659, 0.1665, 0.0569], ["Ga", 0.8328, 0.5004, 0.0562], ["Ga", 0.0, 0.8333, 0.0568], ["Ga", 0.9997, 0.3336, 0.0566], ["N", 0.0, 0.5, 0.0707], ["N", 0.1667, 0.8333, 0.0707], ["N", 0.0, 0.0, 0.0707], ["N", 0.1667, 0.3333, 0.0707], ["N", 0.3333, 0.6667, 0.0707], ["N", 0.3333, 0.1667, 0.0707], ["N", 0.5, 0.5, 0.0707], ["N", 0.6667, 0.8333, 0.0707], ["N", 0.5, 0.0, 0.0707], ["N", 0.6667, 0.3333, 0.0707], ["N", 0.8333, 0.6667, 0.0707], ["N", 0.8333, 0.1667, 0.0707], ["Ga", 0.0, 0.5, 0.1134], ["Ga", 0.1667, 0.8333, 0.1134], ["Ga", 0.0, 0.0, 0.1134], ["Ga", 0.1667, 0.3333, 0.1134], ["Ga", 0.3333, 0.6667, 0.1134], ["Ga", 0.3333, 0.1667, 0.1134], ["Ga", 0.5, 0.5, 0.1134], ["Ga", 0.6667, 0.8333, 0.1134], ["Ga", 0.5, 0.0, 0.1134], ["Ga", 0.6667, 0.3333, 0.1134], ["Ga", 0.8333, 0.6667, 0.1134], ["Ga", 0.8333, 0.1667, 0.1134], ["N", 0.1667, 0.6667, 0.1274], ["N", 0.3333, 1.0, 0.1274], ["N", 0.1667, 0.1667, 0.1274], ["N", 0.3333, 0.5, 0.1274], ["N", 0.5, 0.8333, 0.1274], ["N", 0.5, 0.3333, 0.1274], ["N", 0.6667, 0.6667, 0.1274], ["N", 0.8333, 1.0, 0.1274], ["N", 0.6667, 0.1667, 0.1274], ["N", 0.8333, 0.5, 0.1274], ["N", 0.0, 0.8333, 0.1274], ["N", 1.0, 0.3333, 0.1274], ["Ga", 0.1667, 0.6667, 0.1701], ["Ga", 0.3333, 1.0, 0.1701], ["Ga", 0.1667, 0.1667, 0.1701], ["Ga", 0.3333, 0.5, 0.1701], ["Ga", 0.5, 0.8333, 0.1701], ["Ga", 0.5, 0.3333, 0.1701], ["Ga", 0.6667, 0.6667, 0.1701], ["Ga", 0.8333, 1.0, 0.1701], ["Ga", 0.6667, 0.1667, 0.1701], ["Ga", 0.8333, 0.5, 0.1701], ["Ga", 0.0, 0.8333, 0.1701], ["Ga", 1.0, 0.3333, 0.1701], ["N", 0.0, 0.5, 0.1841], ["N", 0.1667, 0.8333, 0.1841], ["N", 0.0, 0.0, 0.1841], ["N", 0.1667, 0.3333, 0.1841], ["N", 0.3333, 0.6667, 0.1841], ["N", 0.3333, 0.1667, 0.1841], ["N", 0.5, 0.5, 0.1841], ["N", 0.6667, 0.8333, 0.1841], ["N", 0.5, 0.0, 0.1841], ["N", 0.6667, 0.3333, 0.1841], ["N", 0.8333, 0.6667, 0.1841], ["N", 0.8333, 0.1667, 0.1841], ["Ga", 0.0, 0.5, 0.2269], ["Ga", 0.1667, 0.8333, 0.2269], ["Ga", 0.0, 0.0, 0.2269], ["Ga", 0.1667, 0.3333, 0.2269], ["Ga", 0.3333, 0.6667, 0.2269], ["Ga", 0.3333, 0.1667, 0.2269], ["Ga", 0.5, 0.5, 0.2269], ["Ga", 0.6667, 0.8333, 0.2269], ["Ga", 0.5, 0.0, 0.2269], ["Ga", 0.6667, 0.3333, 0.2269], ["Ga", 0.8333, 0.6667, 0.2269], ["Ga", 0.8333, 0.1667, 0.2269], ["N", 0.1667, 0.6667, 0.2408], ["N", 0.3333, 1.0, 0.2408], ["N", 0.1667, 0.1667, 0.2408], ["N", 0.3333, 0.5, 0.2408], ["N", 0.5, 0.8333, 0.2408], ["N", 0.5, 0.3333, 0.2408], ["N", 0.6667, 0.6667, 0.2408], ["N", 0.8333, 1.0, 0.2408], ["N", 0.6667, 0.1667, 0.2408], ["N", 0.8333, 0.5, 0.2408], ["N", 0.0, 0.8333, 0.2408], ["N", 1.0, 0.3333, 0.2408], ["H", 0.3333, 1.0, 0.2631], ["H", 0.1667, 0.1667, 0.2631], ["H", 0.3333, 0.5, 0.2631], ["H", 0.5, 0.8333, 0.2631], ["H", 0.6667, 0.6667, 0.2631], ["H", 0.6667, 0.1667, 0.2631], ["H", 0.8333, 0.5, 0.2631], ["H", 0.0, 0.8333, 0.2631], ["H", 1.0, 0.3333, 0.2631], ["O", 0.3545, 0.5181, 0.8688], ["O", 0.1597, 0.3262, 0.6539], ["Ti", 0.8903, 0.7196, 0.8818], ["O", 0.8352, 0.781, 0.7611], ["N", 0.883, 0.8532, 0.9067], ["Ti", 0.3767, 0.3527, 0.6721], ["Ti", 0.0811, 0.5958, 0.8289], ["O", 0.3366, 0.8045, 0.9097], ["O", 0.3114, 0.1812, 0.6526], ["O", 0.2361, 0.3692, 0.8165], ["Ti", 0.6561, 0.6576, 0.9389], ["N", 0.0331, 0.8687, 0.8611], ["O", 0.5992, 0.8023, 0.7474], ["O", 0.0441, 0.7393, 0.91], ["Ti", 0.0073, 0.6634, 0.7108], ["Ti", 0.9612, 0.4262, 0.888], ["Ti", 0.6535, 0.3624, 0.8811], ["Ti", 0.0467, 0.2419, 0.7355], ["O", 0.8007, 0.1724, 0.961], ["O", 0.0115, 0.3647, 0.7612], ["O", 0.5204, 0.4912, 0.6514], ["O", 0.6172, 0.8, 0.9587], ["O", 0.0598, 0.4155, 0.8551], ["O", 0.3413, 0.299, 0.9143], ["O", 0.7517, 0.3586, 0.7714], ["O", 0.8129, 0.2702, 0.9049], ["Ti", 0.3377, 0.8229, 0.673], ["N", 0.9859, 0.3141, 0.7011], ["Ti", 0.2041, 0.8723, 0.8806], ["O", 0.0169, 0.8186, 0.6997], ["O", 0.536, 0.5171, 0.7523], ["N", 0.1737, 0.5998, 0.7957], ["Ti", 0.1631, 0.5063, 0.6756], ["O", 0.4991, 0.8791, 0.701], ["Ti", 0.6689, 0.9883, 0.6749], ["N", 0.9943, 0.9946, 0.6556], ["O", 0.0487, 0.1456, 0.9121], ["O", 0.639, 0.3033, 0.9596], ["O", 0.0056, 0.4699, 0.6534], ["Zn", 0.1624, 0.9846, 0.6747], ["O", 0.1037, 0.1591, 0.7067], ["Ti", 0.9834, 0.0218, 0.883], ["O", 0.8403, 0.5042, 0.6982], ["Ti", 0.4931, 0.1629, 0.7103], ["Ti", 0.6725, 0.6924, 0.7407], ["Ti", 0.5076, 0.3375, 0.9351], ["N", 0.5059, 0.3455, 0.6986], ["O", 0.1833, 0.1853, 0.8642], ["N", 0.1581, 0.8328, 0.9591], ["O", 0.5335, 0.0748, 0.7428], ["Ti", 0.3442, 0.1746, 0.8786], ["O", 0.6295, 0.0067, 0.9103], ["O", 0.9009, 0.4623, 0.8146], ["Zn", 0.1991, 0.4447, 0.7827], ["Ti", 0.2013, 0.3597, 0.8525], ["O", 0.7123, 0.6534, 0.8618], ["O", 0.4958, 0.9365, 0.7863], ["O", 0.7371, 0.8924, 0.8043], ["O", 0.0489, 0.0143, 0.9603], ["Ti", 0.1553, 0.6728, 0.9403], ["O", 0.166, 0.6543, 0.6974], ["N", 0.5362, 0.2227, 0.9064], ["O", 0.5267, 0.2048, 0.8048], ["O", 0.0728, 0.7502, 0.8129], ["Ti", 0.3976, 0.3714, 0.734], ["Ti", 0.4913, 0.8835, 0.7421], ["Ti", 0.6335, 0.9723, 0.8117], ["Ti", 0.5497, 0.5606, 0.8807], ["O", 0.8136, 0.9845, 0.6971], ["N", 0.5027, 0.9997, 0.9573], ["N", 0.0179, 0.6474, 0.7525], ["O", 0.2071, 0.8494, 0.652], ["O", 0.5003, 0.3561, 0.8628], ["N", 0.6377, 0.5023, 0.9107], ["Zn", 0.3291, 0.0011, 0.945], ["Ti", 0.9381, 0.4696, 0.7727], ["O", 0.1152, 0.5292, 0.9088], ["O", 0.5523, 0.6874, 0.9077], ["O", 0.0258, 0.5371, 0.9616], ["O", 0.3275, 0.6988, 0.9591], ["O", 0.4056, 0.2059, 0.7469], ["O", 0.9296, 0.0849, 0.7565], ["Ti", 0.8889, 0.9427, 0.7812], ["O", 0.2299, 0.3358, 0.753], ["N", 0.2994, 0.0196, 0.853], ["O", 0.2576, 0.9588, 0.7863], ["O", 0.7105, 0.6749, 0.7025], ["Ti", 0.1434, 0.9381, 0.8234], ["N", 0.8296, 0.7075, 0.9591], ["Ti", 0.178, 0.754, 0.775], ["O", 0.8074, 0.668, 0.6526], ["Ti", 0.1833, 0.1956, 0.9402], ["O", 0.5294, 0.502, 0.961], ["O", 0.4977, 0.9595, 0.6509], ["O", 0.3441, 0.0177, 0.696], ["Ti", 0.4349, 0.0945, 0.7749], ["O", 0.7055, 0.2573, 0.8543], ["O", 0.8686, 0.5193, 0.878], ["Ti", 0.7103, 0.0955, 0.8748], ["Ti", 0.6747, 0.1697, 0.9378], ["O", 0.2466, 0.0227, 0.9075], ["O", 0.8597, 0.0717, 0.8678], ["O", 0.1736, 0.3207, 0.9614], ["Ti", 0.719, 0.2894, 0.8102], ["O", 0.3429, 0.1819, 0.961], ["N", 0.3087, 0.6525, 0.6545], ["O", 0.6644, 0.1813, 0.6944], ["O", 0.7618, 0.1556, 0.8057], ["Ti", 0.8386, 0.3117, 0.679], ["Ti", 0.9914, 0.8378, 0.9405], ["Ti", 0.4936, 0.8499, 0.9356], ["O", 0.0385, 0.9997, 0.806], ["Ti", 0.6936, 0.5052, 0.6761], ["O", 0.309, 0.7797, 0.7468], ["Ti", 0.8228, 0.8424, 0.6749], ["Ti", 0.0022, 0.1611, 0.675], ["N", 0.6838, 0.8506, 0.653], ["Zn", 0.2963, 0.643, 0.8846], ["O", 0.5847, 0.9653, 0.8502], ["O", 0.3251, 0.4338, 0.7015], ["O", 0.7038, 0.3749, 0.6523], ["O", 0.1938, 0.7112, 0.8599], ["N", 0.8296, 0.1628, 0.6545]]}, "definitions": "The barrier for holes is the channel's valence edge less the insulator's, and that for electrons is the insulator's conduction edge less the channel's. By our own rule, the glass's valence edge passes over one filled level for every 20 anions, which in oxides usually puts it 0.2 to 0.7 eV under the highest, and with nitrogen can put it further. Its conduction edge passes over up to as many empty levels that are spread over fewer than ten atoms.", "run_times": ["r²SCAN and HSE06 on the channel's crystal (4 atoms): 11 s on 16 vCPUs (Intel Xeon).", "melt, quench and vibrations of the glass with PET-MAD, 6 runs (109 atoms): 2,944 to 3,206 s each on 4 vCPUs (AMD EPYC).", "r²SCAN relaxation of the glass in the DFT code, 6 runs (109 atoms): 180 to 364 s each on 16 vCPUs (AMD EPYC).", "levels of the glass in the DFT code, once with HSE06 and twice with dielectric-dependent PBE0, 6 runs (109 atoms): 330 to 1,039 s each on 16 vCPUs (AMD EPYC, Intel Xeon).", "melt and quench of the insulator on the channel with PET-MAD, 10 runs (291 atoms): 1,472 to 1,752 s each on 16 vCPUs (AMD EPYC).", "r²SCAN relaxation of the stack in the DFT code, 10 runs (381 atoms): 394 to 645 s each on 16 vCPUs (AMD EPYC, Intel Xeon)."]}